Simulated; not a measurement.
{"film": "amorphous In–Zn oxide (In:Zn = 1:5)", "defect": "one added H", "method": "Plane-wave PAW DFT in VASP 6.6.1, with the potentials In_d, Ga_d_GW, Zn, O and H, at 450 eV, in a periodic amorphous cell of about 72 metal atoms, made self-consistent at the one k-point (¼, ¼, ¼). Each run begins with a rough one in PBEsol, which in a charged cell gives a BRMIX warning, as it starts from neutral atoms. Every run is a single point at a structure that r²SCAN relaxed in our DFT code, in a cell that a learned potential had quenched. A defect's structure is a minimum from a search about one site. It needn't be the lowest there, nor its charge the stable one. The cell has one defect for about 100 O, and a uniform background cancels any charge. Its O are matched to the perfect film's by the least movement, which also names any vacant site, and a distance from the defect is from the nearest of that site and its H. r²SCAN and LAK are meta-GGAs, and HSE06 is a screened hybrid. A quadrupole coupling, as NMR sees it, is C_Q = eQV_zz/h, where V_zz is the largest principal value in size of the electric field gradient at the nucleus, with the atoms at rest and no spin. η is that tensor's asymmetry, from 0 to 1, and near 1 the sign of C_Q means little. Q is 2.85783 for ²H, −25.58 for ¹⁷O, 772 for ¹¹⁵In, 107 for ⁷¹Ga and 122 for ⁶⁷Zn, in mb (Pyykkö, Mol. Phys. 116, 1328, 2018), the last good to 8%. The cores are frozen, so their polarisation is left out. The atoms described are any H, any hydroxyl's O, the nearest metal to any H on metal and, where electrons are trapped, the nearby metal or pair of metals whose spheres gain most s electrons in r²SCAN. Beside an H, those must also match the metals that hold the electrons in our DFT code. If that leaves no O or no metal, the most changed one is added, which is that within 4 Å whose 1s level the defect moves most, up or down. In, Ga and Zn count as bonded to O within 2.65, 2.35 and 2.5 Å, and to H within 2.45, 2.2 and 2.25, and H to O within 1.3.", "film's_making": "The film is modelled by 6 cubic, periodic and stoichiometric cells of 150 atoms, with no surface and no hydrogen of their own. A learned potential cooled each from a melt, at 30 K/ps from 1,900 to 700 K, at no pressure. Most compositions were cooled more slowly, but those like this one then tend to crystallise. 2 more of this film's cells were dropped for beginning to crystallise. r²SCAN relaxed the cells to zero pressure, though a cube keeps a shear stress of about 1 GPa, and aged them: it put a vacancy (neutral, and +2) or a proton at each O, or a hydride beside each metal atom, relaxed, undid that and relaxed again, and kept any form that was over 0.04 eV lower with no O–O or metal–metal bond. A wider search can still find lower ones. A sputtered or ALD film isn't made so, and its structure may differ.", "known_errors": "Against PySCF's r²SCAN with all electrons in 11 small molecules, the gradients at In, Ga and Zn were on average 10 to 12% too small with the usual potentials, and 2 to 4% with semicore ones, which free the next s and p shells. With either they were about 4% too small at O, and 3% too large at H. In four cells of amorphous InGaZnO₄, semicore potentials raised In's by 10%, Ga's by 9% and Zn's by 4%. No value here is corrected for that. In five defects' cells with the usual potentials, a cutoff of 600 eV or four k-points moved an element's in r²SCAN by under 1% on average. No larger cell was tried, and no second code has repeated a film.", "lab_check": "Against seven measured couplings of Zn, Ga and O in crystalline oxides and hydroxides, r²SCAN's median miss was 20%, which misses our bar of 15%, LAK's 20% and HSE06's 18%. r²SCAN's were 20 to 26% too small at three Ga, 43% at the one Zn, and up to 17% too large at three O. With semicore potentials, which we tried afterwards, its median miss was 18%. We found none at In or H, or in a film.", "series": "Quadrupole couplings: added H atoms in amorphous In–Zn oxide (In:Zn = 1:5)", "cell": {"name": "cell 2, site 94", "atoms_with_no_defect": "In12 Zn60 O78", "side_Å": 12.24, "film's_density_g/cm³": 5.92}, "charge": "−1", "hydrogen_is": "H on metal", "atoms_within_4_Å_of_the_defect_or_described_below,_by_their_numbers_in_this_cell,_xyz_in_Å": "H 150: 0.00 0.00 0.00; Zn 56: 1.09 0.50 -1.03; Zn 23: -0.70 -1.76 0.19; Zn 30: -2.14 0.77 -0.63; Zn 31: -0.66 0.71 2.22; O 97: -0.58 -1.24 2.08; O 125: -1.90 -1.12 -1.19; O 130: -1.43 1.91 0.88; O 109: 1.94 2.09 -0.01; Zn 61: 0.03 2.90 0.09; Zn 67: 1.32 -1.55 2.13; O 94: 0.23 1.03 -2.77; O 85: 2.67 -0.53 -1.24; Zn 39: -0.81 -0.64 -2.84; O 82: 1.02 -2.80 0.55; O 113: 1.15 1.43 2.88; Zn 42: 2.72 1.31 1.68; O 103: -3.55 0.15 0.74; O 117: 2.95 -0.59 2.06; O 100: -2.46 2.14 -2.03; O 138: 0.42 -2.09 -3.29; Zn 60: -3.45 -1.77 0.56; O 78: -2.07 -3.37 0.50", "about_this_form": ["This form came from a search for H on metal, which usually isn't the lowest at this charge: in r²SCAN a hydroxyl beside a metal–metal bond is often lower."], "nuclei": [{"nucleus": "²H of atom 150", "is": "an H on metal", "neighbours_(and_how_many_O_each_metal_has)": "Zn at 1.58 Å (3 O), Zn at 1.90 Å (4 O); nearest O at 2.49 and 2.51 Å", "C_Q_MHz": {"r²SCAN": 0.065, "LAK": 0.067, "HSE06": 0.066}, "η": {"r²SCAN": 0.19, "LAK": 0.19, "HSE06": 0.2}}, {"nucleus": "¹⁷O of atom 85", "is": "the most changed O within 4 Å", "neighbours_(and_how_many_O_each_metal_has)": "Zn at 1.86 Å (3 O), Zn at 1.89 Å (3 O), Zn at 1.94 Å (5 O)", "from_the_defect_Å": 2.99, "in_the_perfect_film": "Zn at 1.91 Å (3 O), Zn at 1.94 Å (4 O), Zn at 2.02 Å (5 O), Zn at 2.13 Å (4 O)", "moved_from_there_Å": 0.18, "in_the_perfect_film_in_r²SCAN": {"C_Q_MHz": 2.86, "η": 0.89}, "C_Q_MHz": {"r²SCAN": -3.33, "LAK": -3.2, "HSE06": -3.42}, "η": {"r²SCAN": 0.92, "LAK": 0.87, "HSE06": 0.97}}, {"nucleus": "⁶⁷Zn of atom 56", "is": "the nearest metal to an H on metal", "neighbours": "O at 1.89, 2.02 and 2.07 Å; H at 1.58 Å; nearest metal Zn at 2.86 Å", "from_the_defect_Å": 1.58, "in_the_perfect_film": "O at 1.94, 1.96, 2.03 and 2.04 Å; nearest metal Zn at 2.70 Å", "moved_from_there_Å": 0.14, "in_the_perfect_film_in_r²SCAN": {"C_Q_MHz": -17.2, "η": 0.89}, "C_Q_MHz": {"r²SCAN": -20.3, "LAK": -20.7, "HSE06": -21.4}, "η": {"r²SCAN": 0.8, "LAK": 0.82, "HSE06": 0.79}}], "other_atoms_within_4_Å": {"columns": "the atom (and its neighbours), its distance from the defect in Å, C_Q in MHz in the perfect film in r²SCAN, the same here in r²SCAN, LAK and HSE06, and η here in r²SCAN", "rows": ["Zn 23 (4 O and 1 H, was 4 O) 1.90 14.3 -23.9 -24.2 -24.8 0.17", "Zn 30 (4 O) 2.36 15.1 23.6 24.3 23.9 0.38", "Zn 31 (4 O) 2.42 -17.2 -16.3 -16.6 -17.0 0.53", "O 97 (Zn4) 2.49 0.84 0.93 0.94 0.98 0.80", "O 125 (InZn4, was Zn4) 2.51 1.69 0.75 0.74 0.75 0.69", "O 130 (Zn4) 2.54 3.34 2.73 2.66 2.79 0.57", "O 109 (InZn3) 2.85 -2.09 -2.73 -2.63 -2.82 0.62", "Zn 61 (4 O) 2.90 19.2 -17.1 -17.5 -18.0 0.82", "Zn 67 (4 O) 2.94 35.6 35.4 36.2 -36.1 0.96", "O 94 (Zn4) 2.97 -1.39 -1.99 -1.90 -2.07 0.70", "Zn 39 (4 O) 3.02 19.5 17.3 17.6 17.6 0.79", "O 82 (Zn4) 3.03 -2.60 -3.04 -2.89 -3.16 0.58", "O 113 (Zn4) 3.41 2.08 2.27 2.22 2.28 0.76", "Zn 42 (4 O) 3.45 9.0 9.6 9.9 9.9 0.95", "O 103 (Zn4) 3.63 -2.71 -2.39 -2.31 -2.42 0.33", "O 117 (Zn4) 3.64 2.98 3.31 3.13 3.41 0.34", "O 100 (Zn4) 3.84 2.15 -2.15 2.04 -2.24 0.98", "O 138 (InZn3) 3.92 1.80 1.35 1.28 -1.41 0.97", "Zn 60 (5 O, was 4 O) 3.92 -21.6 -18.3 -18.7 -19.2 0.39", "O 78 (InZn4, was InZn3) 3.99 -2.50 2.17 2.11 2.23 0.26"]}, "run_times": ["r²SCAN ground state, with core levels and field gradients, in VASP, 2 runs (150 to 151 atoms): 463 to 642 s each on 16 vCPUs (AMD EPYC, Intel Xeon).", "LAK ground state, with core levels and field gradients, in VASP (151 atoms): 736 s on 16 vCPUs (AMD EPYC).", "HSE06 ground state, with core levels and field gradients, in VASP (151 atoms): 1,743 s on 16 vCPUs (Intel Xeon)."]}